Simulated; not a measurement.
{"formula": "AcCrO4", "space_group": "I4_1/amd", "property": "refractive index and optical absorption", "method": {"name": "r²SCAN+U by independent particles, moved to HSE06's gap, without excitons, local fields, phonons or spin–orbit coupling", "program": "dft", "known_error": "We have no test on magnets, and in our tests on 54 other crystals with direct gaps over 1.2 eV, it missed the refractive index measured below the gap by 3% on average."}, "notes": ["HSE06 can hold up moments and open a false gap in a compound that is really a metal, as many with one d electron or a mixed valence are.", "The onsets share the error of HSE06's gap. In our tests on 44 magnetic insulators of 3d metals, HSE06 missed the measured gap, mostly an edge of absorption, by 0.7 eV on average, and was usually too wide.", "Coordinates of k are in the reciprocal axes of the conventional cell.", "The remaining notes are on the crystal's structure and ground state.", "r²SCAN+U can choose the wrong magnetic order, or give one to a crystal that really has none."], "caution": "Some of these results are doubtful; see the notes after them.", "structure": {"origin_choice": 2, "cell": {"a": 7.609, "c": 6.675}, "sites": [["Cr", "4a", 0, 0.75, 0.125], ["Ac", "4b", 0, 0.25, 0.375], ["O", "16h", 0, 0.0786, 0.7112]], "relaxed_in": "r²SCAN+U (U = 1 eV on Cr)", "starting_structure": "a calculated one from the Open Quantum Materials Database"}, "values": {"refractive_index_at_long_wavelengths": 1.98, "electronic_permittivity": 3.91, "refractive_index_at_589_nm": 2.04, "refractive_index_at_589_nm_by_polarisation": {"across c": 2.0, "along c": 2.13}, "birefringence_at_long_wavelengths": 0.134, "birefringence_at_589_nm": 0.124, "abbe_number": null, "onset_of_direct_absorption_at_1_per_μm_eV": 2.37, "onset_above_band_gap_eV": 0.09, "onset_of_direct_absorption_at_10_per_μm_eV": 4.35, "direct_absorption_at_589_nm_per_μm": 0, "efficiency_of_an_ideal_solar_cell_0.5_μm_thick_by_direct_absorption_percent": 7.9}, "ground_state": {"method": "r²SCAN+U", "program": "dft", "energy_above_hull_meV_per_atom": 34, "magnetic_order": "antiferromagnetic"}, "notes_on_the_results": {"notes": ["Every transition is moved up by 1.73 eV, which makes the least direct gap 2.29 eV, as in HSE06. That is also its band gap.", "The transition across r²SCAN+U's least direct gap, at the zone-boundary point k = (1, 0, 0), is forbidden or nearly so: its Kane energy 2|p|²/m is under 0.01 eV. No transition at that point up to 3.0 eV higher has a mean Kane energy of 1 eV.", "Some polarisation reaches 1 per μm at 2.34 eV, and at 2.52 eV all of them do, a spread of 0.17 eV. By axis, it is first reached at 2.34 eV across c and 2.52 eV along c.", "Up to 9 eV, the mean ε₂, smoothed by 0.1 eV, has 7 peaks, of which the lowest in energy and the most prominent are 0.28 at 2.5 eV, 1.8 at 4.8 eV, 2.6 at 5.6 eV and 5.1 at 8.5 eV.", "The mean index rises by 0.0243 from 656 to 486 nm, for an Abbe number of 43.1, which doesn't count, since the crystal absorbs at or near those wavelengths.", "Sunlight (AM1.5G) offers 9.2 mA/cm² above the band gap of 2.29 eV, of which a film 500 nm thick on a mirror, with no reflection at its front, absorbs 4.4. With only the radiative loss of a perfect absorber with that gap, a film's efficiency would be 7.9%. That is as uncertain as the absorption near the edge.", "The shift exceeds the gap that it corrects, so the strength of the absorption near the edge is uncertain. Where that absorption is strong, the index is uncertain too, even at long wavelengths. In a magnet one shift for all transitions is crude, and those within an ion's own shell, which colour many such crystals, are missing.", "The remaining notes are on the crystal's structure and ground state.", "The crystal lies 34 meV per atom above another structure of this formula, one built by analogy with a form of LaCrO₄, in space group P2_1/c.", "In our tests on oxides of tetravalent or pentavalent Cr, so narrow a gap in r²SCAN with a U was typically a quarter of HSE06's. So it may be several times too narrow, though the only one that we could set against measurement was too wide."]}, "run_times": {"this_property": ["HSE06 single point (12 atoms, 32 k-points, spin-polarised): 23 s on 16 vCPUs (AMD EPYC).", "r²SCAN+U single point with independent-particle optics, 2 runs (12 atoms, 192 k-points, spin-polarised): 60 s (1 k-point for the optics, 51 empty bands) and 17 min (74 empty bands, k·p interpolation between the k-points) on 4 vCPUs (AMD EPYC).", "Together these used 80 vCPU-minutes."]}}